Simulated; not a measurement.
{"formula": "Ca2Zn2GeSi", "space_group": "P-6m2", "property": "plasma frequency and Fermi velocity", "method": {"name": "r²SCAN", "program": "The DFT code and BoltzTraP2 26.3.1", "known_error": "In our tests on 28 metals, its plasma frequencies missed the measured ones by 13% in the median and were mostly too high, most of all in the magnets Fe and FeSn, at 1.7 and 2.6 times the measured."}, "notes": ["BoltzTraP2 interpolated the bands from 864 irreducible k-points. The sums over the Fermi surface are at 300 K, without spin–orbit coupling. The plasma frequency is Drude's, unscreened. All electrons are taken to have one mean free path λ, which isn't calculated. Correlations that make electrons heavier are left out."], "caution": "Some of these results are doubtful; see the notes after them.", "structure": {"cell": {"a": 4.226, "c": 8.272}, "sites": [["Ca", "2g", 0, 0, 0.249], ["Zn", "1c", "1/3", "2/3", 0], ["Zn", "1f", "2/3", "1/3", 0.5], ["Ge", "1d", "1/3", "2/3", 0.5], ["Si", "1e", "2/3", "1/3", 0]], "relaxed_in": "r²SCAN", "starting_structure": "a calculated one from the Open Quantum Materials Database"}, "values": {"plasma_frequency_eV": 1.37, "rms_fermi_velocity_1e5_m_per_s": 3.49, "resistivity_times_mean_free_path_1e-16_ohm_m2": 114, "lowest_plasma_frequency_eV": 1.08, "highest_plasma_frequency_eV": 1.5, "resistivity_times_mean_free_path_along_best_axis_1e-16_ohm_m2": 114, "resistivity_times_mean_free_path_along_worst_axis_1e-16_ohm_m2": 115}, "ground_state": {"method": "r²SCAN", "program": "dft", "energy_above_hull_meV_per_atom": 1, "magnetic_order": "none"}, "notes_on_the_results": {"notes": ["The plasma frequency is 1.50 eV in the ab plane and 1.08 along c, with a root mean square of 1.37. On their own k-mesh, these sums have 0.13 states per eV and atom at the Fermi level.", "The resistivity times λ is 114 × 10⁻¹⁶ Ω m² in the ab plane and 115 along c, with a harmonic mean of 114.", "In this method it has few carriers, whose number rests on a slight overlap of the bands, so these figures are only rough."]}, "run_times": {"this_property": ["r²SCAN single point with band energies, 2 runs (6 atoms, 405 k-points): 14 s (bands at 64 k-points) and 15 s (bands at 150 k-points) on 4 vCPUs (AMD EPYC).", "r²SCAN single point with band energies, 5 runs (6 atoms, 405 k-points): from 8 s (bands at 312 k-points) to 16 s (bands at 864 k-points) on 16 vCPUs (AMD EPYC), summing to 54 s.", "BoltzTraP2, band interpolation and Boltzmann transport, 4 runs (6 atoms, 6 bands): from 4 s (64 irreducible k-points) to 13 s (864 irreducible k-points) on 4 vCPUs (AMD EPYC), summing to 30 s.", "Together these used 18 vCPU-minutes."]}}